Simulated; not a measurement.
{"molecule": "MoBr(CO)2", "what": "How bromodicarbonylmolybdenum ionises, takes up an electron and breaks into ions, in the gas", "formula": "C2BrMoO2", "ligands": {"CO": "carbonyl"}, "about": "Each species is calculated as one molecule in vacuum, in its lowest form found. Molecules are chosen to fill series, and some have never been made.", "series": ["The ions of MBr(CO)2, in the gas", "The ions of Mo(CO)2X, in the gas", "The ions of MoBrₙ(CO)2, in the gas", "The ions of MoBr(CO)ₙ, in the gas", "Ions by the loss of Br from MBr(CO)2, in the gas", "Ions by the loss of X from Mo(CO)2X, in the gas", "Ions by the loss of Br from MoBr(CO)ₙ, in the gas", "Ions by the loss of CO from MBr(CO)2, in the gas", "Ions by the loss of CO from Mo(CO)2X, in the gas", "Ions by the loss of CO from MoBrₙ(CO)2, in the gas", "Ions by the loss of CO from MoBr(CO)ₙ, in the gas"], "method": {"program": "PySCF 2.15.1, with density fitting. Our own code converges most of its orbitals, by direct minimisation, moves the atoms, and does some of its sums in a faster order.", "structures": "Relaxed in ωB97X-D3(BJ) and def2-TZVP (def2-SVP on C and H past 12 atoms), with core potentials beyond Kr, and with diffuse s and p functions for an anion. Differences of its forces gave the harmonic vibrations. Hirshfeld's charges and spins rest on spherical, spin-restricted Hartree–Fock atoms in their ground configurations, with fractional fillings.", "search": "A neutral's shapes, conformers and spins were searched with the learned potential OrbMol-v2, and then with DFT. Each ion was relaxed in its likely spins, first in def2-SVP, from the neutral's structure, from forms that the potential proposed and, with up to 8 atoms, from stretched and bent ones. It's the lowest form that any start reached, even if its bonds changed. Other isomers weren't searched for, and may lie lower.", "energies": "Differences of single points on those structures, with all electrons and scalar relativity (X2C), in x2c-TZVPPall with diffuse s, p and d functions (on H, x2c-TZVPall with a diffuse s). Each electronic state is the lowest found in ωB97X-D3(BJ), and the other methods start from it. Open shells are unrestricted, and so is a singlet where that was found to lower it. The main method is ωB97M-V, whose VV10 term is added after convergence, and B2GP-PLYP is a double hybrid. Each species has the spin that is lowest in ωB97M-V, unless all three other functionals put another lower. PBE0, and r²SCAN more so, tend to spread a hole or an extra electron too widely, which makes such ions too stable. An anion counts only if it holds its electron, in ωB97M-V and at its own structure, since the energy of one that doesn't depends on the basis.", "CCSD(T)": "On BHandHLYP's determinant of the same state, in x2c-QZVPPall with diffuse s to f functions (on H, x2c-TZVPPall with diffuse s and p). The empty orbitals are cut to the natural ones with fillings over about 10⁻⁴, and MP2 adds the rest. The valence is correlated, with the outer core of groups 1 to 12 and the filled d shell of groups 13 and 14. It isn't extrapolated to a complete basis.", "shared_terms": "Every method's value includes the same spin–orbit shift, from two-component X2C with Boettger's screening, in a split-valence basis, with 30% exact and 70% non-collinear Slater exchange, whose spin part is scaled where a transition metal's spin would otherwise change. In tests that scaling itself lowered a state by up to 0.14 eV (2% of an ionisation energy), and which states had it isn't recorded. The shift can also miss much of a degenerate level's lowering, which matters most in small radicals of heavy metals. Adiabatic values and thresholds are for 0 K, with the same unscaled zero-point energies. Vertical ones have none. An affinity is positive where the anion lies below the neutral.", "neutrals_whose_search_was_refined_in_PBE0-D3(BJ)_in_dft": ["Mo(CO)2", "CO"]}, "checks_against_measurements": ["On 24 measured vertical ionisation energies of transition metals' compounds (d⁰ and d¹⁰ halides and oxides, metallocenes and two carbonyls), ωB97M-V is off by a mean of 0.22 eV (2.3%), which passes the limit of 5% that was set beforehand, as do its trends. It had no case like this one, so this counts as unchecked.", "On 23 measured adiabatic ionisation energies of transition metals' compounds (small oxides, carbonyls, Cp compounds and three monofluorides), ωB97M-V is off by a mean of 0.22 eV (2.9%), which passes the limit of 5% that was set beforehand, as do its trends. It had no case like this one, so this counts as unchecked.", "On 36 measured adiabatic electron affinities of transition metals' compounds (mostly oxides and carbonyls, with only two halides), ωB97M-V is off by a mean of 0.20 eV (9.8%), which passes the limit of 12% that was set beforehand, as do its trends. It had no case like this one, so this counts as unchecked.", "On 14 measured vertical detachment energies (two thirds of them of metal halides' closed-shell anions), ωB97M-V is off by a mean of 0.13 eV (2.7%), but that is too few to judge. It gave no value for 1 more. Its mean signed error is -2.0%, and its largest is 0.22 eV. Its differences between related molecules are 17% off, and 5 of the 5 that are clearly not zero have the right sign. The other methods' mean errors are PBE0-D3(BJ) 11.1% on 14, r²SCAN-D4 15.0% on 14, B2GP-PLYP-D3(BJ) 5.4% on 14, CCSD(T) 1.2% on 14.", "On 16 measured thresholds of dissociative ionisation (of halomethanes, three hydrides and three carbonyls), ωB97M-V is off by a mean of 0.25 eV (2.1%), which passes the limit of 3% that was set beforehand, as do its trends. It had no case like this one, so this counts as unchecked.", "Vertical affinities and the other thresholds have no check of their own."], "check_of_the_search": "120 of these molecules, of up to 25 atoms, were drawn at random and calculated again from other starts, with twice the search. Of 63 main-group ones, 59 kept their ionisation energies and adiabatic affinity within 0.05 eV (about 0.5% of an ionisation energy), and in 1 a value changed by over 0.2 eV or only one search found the ion. Of 57 with a transition metal, 54 kept their ionisation energies and adiabatic affinity within 0.05 eV (about 0.5% of an ionisation energy), and in none a value changed by over 0.2 eV or only one search found the ion.", "check_in_a_second_code": "Psi4 1.11 repeated ωB97M-V's single points for 56 small molecules drawn at random, from its own first guess and with no search for the electronic state. Of 99 adiabatic ionisation energies and affinities, 88 agree within 0.02 eV (about 0.2% of an ionisation energy, or 1% of an affinity), and 9 differ by over 0.1 eV. In 8 of those Psi4's total energies are the higher, as they would be if it stopped in a higher state. The median difference is 0.3 meV. ", "doubts": ["Some of these results are doubtful; see the notes after them."], "ionisation": {"vertical_ionisation_energy": {"eV": {"ωB97M-V": 8.4, "PBE0-D3(BJ)": 8.44, "r²SCAN-D4": 8.41, "B2GP-PLYP-D3(BJ)": 8.47, "CCSD(T)": 8.39}, "agreement": "They agree on its sign, and span 0.08 eV (1% of ωB97M-V's).", "of_which_eV": {"spin–orbit": 0.0}}, "adiabatic_ionisation_energy": {"eV": {"ωB97M-V": 7.76, "PBE0-D3(BJ)": 7.84, "r²SCAN-D4": 7.82, "B2GP-PLYP-D3(BJ)": 7.78, "CCSD(T)": 7.84}, "agreement": "They agree on its sign, and span 0.08 eV (1% of ωB97M-V's).", "of_which_eV": {"zero-point": 0.02, "spin–orbit": -0.01}}, "the_ion's_relaxation_from_the_neutral's_structure_in_ωB97M-V_eV": -0.66, "the_orbital_that_is_emptied_in_ωB97M-V": {"percent_on": {"Mo 4d": 52, "O 2p": 18, "C 2p": 15, "Br 4p": 7, "Mo 5s": 5}, "rms_radius_Å": 1.9, "without_that_electron_it_is_a": "quintet"}}, "attachment": {"vertical_electron_affinity": {"eV": {"ωB97M-V": 1.98, "PBE0-D3(BJ)": 2.1, "r²SCAN-D4": 2.18, "B2GP-PLYP-D3(BJ)": 2.34, "CCSD(T)": 2.21}, "agreement": "They agree on its sign, and span 0.36 eV (18% of ωB97M-V's).", "of_which_eV": {"spin–orbit": 0.0}}, "adiabatic_electron_affinity": {"eV": {"ωB97M-V": 2.33, "PBE0-D3(BJ)": 2.5, "r²SCAN-D4": 2.59, "B2GP-PLYP-D3(BJ)": 2.74, "CCSD(T)": 2.62}, "agreement": "They agree on its sign, and span 0.41 eV (18% of ωB97M-V's).", "of_which_eV": {"zero-point": 0.0, "spin–orbit": 0.0}}, "anion's_vertical_detachment_energy": {"eV": {"ωB97M-V": 2.78, "PBE0-D3(BJ)": 2.86, "r²SCAN-D4": 2.9, "B2GP-PLYP-D3(BJ)": 3.11, "CCSD(T)": 2.98}, "agreement": "They agree on its sign, and span 0.33 eV (12% of ωB97M-V's).", "of_which_eV": {"spin–orbit": 0.0}}, "the_ion's_relaxation_from_the_neutral's_structure_in_ωB97M-V_eV": -0.35, "the_extra_electron's_orbital_in_the_relaxed_anion_in_ωB97M-V": {"percent_on": {"Mo 4d": 54, "O 2p": 21, "C 2p": 18, "Br 4p": 5}, "rms_radius_Å": 1.8, "without_that_electron_it_is_a": "quartet"}}, "breaking": {"a_threshold_is": "The least energy that an electron has to bring, for two parts at rest in their lowest forms. An ion can appear later than that, since no barrier or rate of breaking is calculated, and attachment happens only at the molecule's resonances, which aren't calculated either. A negative threshold means that the step gives out energy. To break a bond into neutrals or an ion pair, an electron usually has to excite the molecule first, which can take several eV more than the energy given. Only the breaks that are listed were calculated, and another, such as one within a ligand or the loss of H2 or HX, may need less.", "breaks": [{"parts": [{"species": "Mo(CO)2", "name": "dicarbonylmolybdenum", "spins": {"Mo(CO)2": "triplet", "Mo(CO)2⁺": "sextet", "Mo(CO)2⁻": "doublet"}, "in_ωB97M-V_eV": {"adiabatic ionisation energy": 6.62, "adiabatic electron affinity": 1.09}}, {"species": "Br", "name": "bromine atom", "spins": {"Br": "doublet", "Br⁺": "triplet", "Br⁻": "singlet"}, "in_ωB97M-V_eV": {"adiabatic ionisation energy": 11.71, "adiabatic electron affinity": 3.23}}], "thresholds": [{"bond dissociation energy at 0 K": "MoBr(CO)2 → Mo(CO)2 + Br", "eV": {"ωB97M-V": 3.8, "PBE0-D3(BJ)": 3.74, "r²SCAN-D4": 3.75, "B2GP-PLYP-D3(BJ)": 3.63, "CCSD(T)": 3.72}, "agreement": "They agree on its sign, and span 0.17 eV (4% of ωB97M-V's).", "of_which_eV": {"zero-point": -0.02, "spin–orbit": -0.15}}, {"dissociative ionisation": "e⁻ + MoBr(CO)2 → Mo(CO)2⁺ + Br + 2 e⁻", "eV": {"ωB97M-V": 10.43, "PBE0-D3(BJ)": 10.82, "r²SCAN-D4": 11.07, "B2GP-PLYP-D3(BJ)": 10.75, "CCSD(T)": 10.53}, "agreement": "They agree on its sign, and span 0.64 eV (6% of ωB97M-V's).", "of_which_eV": {"zero-point": -0.06, "spin–orbit": -0.14}, "dissociation_energy_of_MoBr(CO)2⁺_into_these_in_ωB97M-V_eV": 2.67}, {"dissociative ionisation": "e⁻ + MoBr(CO)2 → Mo(CO)2 + Br⁺ + 2 e⁻", "eV": {"ωB97M-V": 15.51, "PBE0-D3(BJ)": 15.49, "r²SCAN-D4": 15.56, "B2GP-PLYP-D3(BJ)": 15.3, "CCSD(T)": 15.4}, "agreement": "They agree on its sign, and span 0.26 eV (2% of ωB97M-V's).", "of_which_eV": {"zero-point": -0.02, "spin–orbit": -0.2}, "dissociation_energy_of_MoBr(CO)2⁺_into_these_in_ωB97M-V_eV": 7.76}, {"dissociative attachment": "e⁻ + MoBr(CO)2 → Mo(CO)2⁻ + Br", "eV": {"ωB97M-V": 2.72, "PBE0-D3(BJ)": 2.47, "r²SCAN-D4": 2.36, "B2GP-PLYP-D3(BJ)": 2.28, "CCSD(T)": 2.26}, "agreement": "They agree on its sign, and span 0.46 eV (17% of ωB97M-V's).", "of_which_eV": {"zero-point": -0.03, "spin–orbit": -0.15}, "dissociation_energy_of_MoBr(CO)2⁻_into_these_in_ωB97M-V_eV": 5.04}, {"dissociative attachment": "e⁻ + MoBr(CO)2 → Mo(CO)2 + Br⁻", "eV": {"ωB97M-V": 0.57, "PBE0-D3(BJ)": 0.48, "r²SCAN-D4": 0.42, "B2GP-PLYP-D3(BJ)": 0.4, "CCSD(T)": 0.46}, "agreement": "They agree on its sign, and span 0.17 eV (30% of ωB97M-V's).", "of_which_eV": {"zero-point": -0.02, "spin–orbit": 0.01}, "dissociation_energy_of_MoBr(CO)2⁻_into_these_in_ωB97M-V_eV": 2.9}, {"ion pair": "e⁻ + MoBr(CO)2 → Mo(CO)2⁺ + Br⁻ + e⁻", "eV": {"ωB97M-V": 7.2, "PBE0-D3(BJ)": 7.56, "r²SCAN-D4": 7.75, "B2GP-PLYP-D3(BJ)": 7.52, "CCSD(T)": 7.27}, "agreement": "They agree on its sign, and span 0.55 eV (8% of ωB97M-V's).", "of_which_eV": {"zero-point": -0.06, "spin–orbit": 0.01}}]}, {"parts": [{"species": "MoBr(CO)", "name": "bromo(carbonyl)molybdenum", "spins": {"MoBr(CO)": "sextet", "MoBr(CO)⁺": "quintet", "MoBr(CO)⁻": "quintet"}, "in_ωB97M-V_eV": {"adiabatic ionisation energy": 7.89, "adiabatic electron affinity": 1.39}}, {"species": "CO", "name": "carbon monoxide", "spins": {"CO": "singlet", "CO⁺": "doublet"}, "in_ωB97M-V_eV": {"adiabatic ionisation energy": 14.21}, "notes": ["No form of CO⁻ was found that holds its electron and lies less than 1 eV above CO, in ωB97X-D3(BJ) and without zero-point energy."]}], "thresholds": [{"bond dissociation energy at 0 K": "MoBr(CO)2 → MoBr(CO) + CO", "eV": {"ωB97M-V": 1.17, "PBE0-D3(BJ)": 1.45, "r²SCAN-D4": 1.54, "B2GP-PLYP-D3(BJ)": 1.46, "CCSD(T)": 1.23}, "agreement": "They agree on its sign, and span 0.37 eV (32% of ωB97M-V's).", "of_which_eV": {"zero-point": -0.09, "spin–orbit": 0.01}}, {"dissociative ionisation": "e⁻ + MoBr(CO)2 → MoBr(CO)⁺ + CO + 2 e⁻", "eV": {"ωB97M-V": 9.05, "PBE0-D3(BJ)": 9.45, "r²SCAN-D4": 9.62, "B2GP-PLYP-D3(BJ)": 9.36, "CCSD(T)": 9.22}, "agreement": "They agree on its sign, and span 0.57 eV (6% of ωB97M-V's).", "of_which_eV": {"zero-point": -0.08, "spin–orbit": 0.0}, "dissociation_energy_of_MoBr(CO)2⁺_into_these_in_ωB97M-V_eV": 1.3}, {"dissociative ionisation": "e⁻ + MoBr(CO)2 → MoBr(CO) + CO⁺ + 2 e⁻", "eV": {"ωB97M-V": 15.38, "PBE0-D3(BJ)": 15.42, "r²SCAN-D4": 15.37, "B2GP-PLYP-D3(BJ)": 15.49, "CCSD(T)": 15.22}, "agreement": "They agree on its sign, and span 0.27 eV (2% of ωB97M-V's).", "of_which_eV": {"zero-point": -0.08, "spin–orbit": 0.01}, "dissociation_energy_of_MoBr(CO)2⁺_into_these_in_ωB97M-V_eV": 7.63}, {"dissociative attachment": "e⁻ + MoBr(CO)2 → MoBr(CO)⁻ + CO", "eV": {"ωB97M-V": -0.22, "PBE0-D3(BJ)": -0.08, "r²SCAN-D4": -0.03, "B2GP-PLYP-D3(BJ)": 0.06, "CCSD(T)": -0.34}, "agreement": "They disagree on its sign, and span 0.40 eV (182% of ωB97M-V's).", "of_which_eV": {"zero-point": -0.1, "spin–orbit": 0.0}, "dissociation_energy_of_MoBr(CO)2⁻_into_these_in_ωB97M-V_eV": 2.11}, {"ion pair": "e⁻ + MoBr(CO)2 → MoBr(CO)⁻ + CO⁺ + e⁻", "eV": {"ωB97M-V": 14.0, "PBE0-D3(BJ)": 13.89, "r²SCAN-D4": 13.81, "B2GP-PLYP-D3(BJ)": 14.09, "CCSD(T)": 13.66}, "agreement": "They agree on its sign, and span 0.43 eV (3% of ωB97M-V's).", "of_which_eV": {"zero-point": -0.09, "spin–orbit": 0.0}}]}], "notes": ["In ωB97M-V the lowest dissociative ionisation here is e⁻ + MoBr(CO)2 → MoBr(CO)⁺ + CO + 2 e⁻, at 9.05 eV. It's the lowest in the other methods too.", "In ωB97M-V the lowest dissociative attachment here is e⁻ + MoBr(CO)2 → MoBr(CO)⁻ + CO, at -0.22 eV. It's the lowest in the other methods too."]}, "structures": [{"species": "MoBr(CO)2", "spin": "quartet", "⟨S²⟩_in_ωB97M-V": 3.77, "spins_relaxed": ["doublet", "quartet", "sextet"], "electronic_energies_of_other_low_spins_over_this_one_eV": {"doublet": {"ωB97M-V": 0.15, "PBE0-D3(BJ)": 0.1, "r²SCAN-D4": 0.02, "B2GP-PLYP-D3(BJ)": -0.06}}, "starts_relaxed": {"by the learned potential": 42, "by DFT": 15}, "in_ωB97X-D3(BJ)": {"parts": [{"part": "Mo", "count": 1, "Hirshfeld_charge_e": 0.41, "Hirshfeld_spin": 2.54}, {"part": "Br", "count": 1, "distances_Å": {"Mo–Br": 2.447}, "Hirshfeld_charge_e": -0.27, "Hirshfeld_spin": 0.07}, {"part": "CO", "count": 2, "distances_Å": {"Mo–C": 1.997}, "Hirshfeld_charge_e": -0.07, "Hirshfeld_spin": 0.2}], "angles_degrees": {"Br–Mo–C": [138], "C–Mo–C": [84]}, "zero_point_energy_eV": 0.45, "harmonic_wavenumbers_cm⁻¹": "36 39 88 260 344 378 401 451 456 619 2059 2128", "atoms_Å": "Mo 0.000 0.000 0.000; Br 0.930 -1.467 -1.724; C -0.164 1.957 0.361; O -0.246 3.080 0.551; C -0.959 -0.177 1.742; O -1.504 -0.300 2.738"}}, {"species": "MoBr(CO)2⁺", "spin": "triplet", "⟨S²⟩_in_ωB97M-V": 2.01, "spins_relaxed": ["singlet", "triplet", "quintet"], "electronic_energies_of_other_low_spins_over_this_one_eV": {"quintet": {"ωB97M-V": 0.13, "PBE0-D3(BJ)": 0.27, "r²SCAN-D4": 0.39, "B2GP-PLYP-D3(BJ)": 0.3}, "singlet": {"ωB97M-V": 0.26, "PBE0-D3(BJ)": 0.26, "r²SCAN-D4": 0.25, "B2GP-PLYP-D3(BJ)": 0.25, "note": "This is a mixture of spins (⟨S²⟩ is 0.99 in ωB97M-V), so the pure singlet's gap may differ much. It's probably about twice as large."}}, "starts_relaxed": {"by the learned potential": 54, "by DFT": 22}, "in_ωB97X-D3(BJ)": {"parts": [{"part": "Mo", "count": 1, "Hirshfeld_charge_e": 0.75, "Hirshfeld_spin": 1.55}, {"part": "Br", "count": 1, "distances_Å": {"Mo–Br": 2.327}, "Hirshfeld_charge_e": 0.03, "Hirshfeld_spin": 0.25}, {"part": "CO", "count": 2, "distances_Å": {"Mo–C": 2.006}, "Hirshfeld_charge_e": 0.11, "Hirshfeld_spin": 0.1}], "angles_degrees": {"Br–Mo–C": [96], "C–Mo–C": [89]}, "zero_point_energy_eV": 0.468, "harmonic_wavenumbers_cm⁻¹": "70 74 96 336 369 379 386 408 423 579 2196 2238", "atoms_Å": "Mo 0.000 0.000 0.000; Br 0.067 -0.788 -2.188; C -0.802 1.787 -0.433; O -1.275 2.767 -0.724; C -1.840 -0.679 0.420; O -2.885 -1.058 0.598"}}, {"species": "MoBr(CO)2⁻", "spin": "triplet", "⟨S²⟩_in_ωB97M-V": 2.01, "spins_relaxed": ["singlet", "triplet", "quintet"], "electronic_energies_of_other_low_spins_over_this_one_eV": {"singlet": {"ωB97M-V": 0.18, "PBE0-D3(BJ)": 0.19, "r²SCAN-D4": 0.11, "B2GP-PLYP-D3(BJ)": 0.13, "note": "This is a mixture of spins (⟨S²⟩ is 0.63 in ωB97M-V), so the pure singlet's gap may differ much."}}, "starts_relaxed": {"by the learned potential": 54, "by DFT": 16}, "in_ωB97X-D3(BJ)": {"parts": [{"part": "Mo", "count": 1, "Hirshfeld_charge_e": 0.16, "Hirshfeld_spin": 1.82}, {"part": "Br", "count": 1, "distances_Å": {"Mo–Br": 2.557}, "Hirshfeld_charge_e": -0.45, "Hirshfeld_spin": 0.02}, {"part": "CO", "count": 2, "distances_Å": {"Mo–C": 1.908}, "Hirshfeld_charge_e": -0.36, "Hirshfeld_spin": 0.08}], "angles_degrees": {"Br–Mo–C": [144], "C–Mo–C": [71]}, "zero_point_energy_eV": 0.454, "harmonic_wavenumbers_cm⁻¹": "43 58 117 215 411 484 492 517 552 669 1808 1957", "atoms_Å": "Mo 0.000 0.000 0.000; Br 0.941 -1.661 -1.701; C -0.187 1.851 0.424; O -0.325 2.974 0.732; C -0.920 0.155 1.663; O -1.480 0.304 2.683"}}], "notes_on_the_results": {"doubts": ["ωB97M-V is 0.46 eV from CCSD(T) for e⁻ + MoBr(CO)2 → Mo(CO)2⁻ + Br, so the main value is unsure.", "CCSD(T) is unsure, since its triples move it by 0.62 eV for e⁻ + MoBr(CO)2 → Mo(CO)2⁺ + Br + 2 e⁻.", "The methods disagree on the spin of MoBr(CO)2: the doublet is lower in B2GP-PLYP-D3(BJ), by up to 0.06 eV. The relaxed MoBr(CO)2 is taken as the quartet in every method.", "The quintet of MoBr(CO)2⁺ lies too close to its triplet to be sure of its spin.", "The singlet of Mo(CO)2 lies too close to its triplet to be sure of its spin."]}, "run_times": ["search over shapes, conformers and spins, with the learned potential OrbMol-v2, 2 runs (4 to 6 atoms): 25 to 36 s each on 4 vCPUs (AMD EPYC, Intel Xeon).", "ωB97X-D3(BJ) relaxations of a neutral species, with its vibrations, and its single points in four functionals and with spin–orbit coupling, and its ions at that structure, its Hartree–Fock orbitals and its dipole in small fields, in PySCF (6 atoms): 1,664 s on 8 vCPUs (Intel Xeon).", "CCSD(T) in a quadruple-zeta basis, in PySCF, 12 runs (5 to 6 atoms): 357 to 1,929 s each on 16 vCPUs (AMD EPYC, Intel Xeon).", "search over the ions' shapes, conformers and spins, with the learned potential OrbMol-v2, 3 runs (4 to 6 atoms): 36 to 57 s each on 4 vCPUs (AMD EPYC).", "ωB97X-D3(BJ) relaxations of a cation, with its vibrations, and its single points in four functionals and with spin–orbit coupling, in PySCF (6 atoms): 1,841 s on 8 vCPUs (AMD EPYC).", "ωB97X-D3(BJ) relaxations of an anion, with its vibrations, and its single points in four functionals and with spin–orbit coupling, in PySCF (6 atoms): 2,270 s on 8 vCPUs (AMD EPYC).", "ωB97X-D3(BJ) relaxations of a neutral species, with its vibrations, and its single points in four functionals and with spin–orbit coupling, and its ions at that structure, its Hartree–Fock orbitals and its dipole in small fields, in PySCF, 4 runs (1 to 5 atoms): 18 to 1,312 s each on 4 vCPUs (AMD EPYC).", "ωB97X-D3(BJ) relaxations of a cation, with its vibrations, and its single points in four functionals and with spin–orbit coupling, in PySCF, 4 runs (1 to 5 atoms): 17 to 960 s each on 4 vCPUs (AMD EPYC, Intel Xeon).", "ωB97X-D3(BJ) relaxations of an anion, with its vibrations, and its single points in four functionals and with spin–orbit coupling, in PySCF, 3 runs (1 to 5 atoms): 22 to 1,333 s each on 4 vCPUs (AMD EPYC).", "CCSD(T) in a quadruple-zeta basis, in PySCF, 5 runs (1 to 2 atoms): 7 to 16 s each on 4 vCPUs (AMD EPYC).", "CCSD(T) in a quadruple-zeta basis, in PySCF, 6 runs (4 atoms): 470 to 1,025 s each on 8 vCPUs (AMD EPYC, Intel Xeon).", "ωB97X-D3(BJ) relaxations of an anion, in PySCF (2 atoms): 14 s on 4 vCPUs (AMD EPYC)."]}